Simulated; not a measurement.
{"series": "recombinative desorption, as the crystal changes (reaction: Br* + H* → HBr(g); face: (001)-2×1; cover of the other sites: none; site: facing atoms of two dimer rows)", "what_changes": "the crystal", "about": "These values are gathered from the members' own records, and the series may have further members that aren't given here. A pair of members is compared in the methods that have both. The methods disagree on it if two put it in opposite orders, each by more than any stated margin, and it's otherwise too close to tell if one is within that margin. Signs are counted likewise. A percentage is null where the mean size is within the margin. Agreement between methods doesn't show that they're right.", "quantities": [{"quantity": "the largest rise on the whole way from the reactants to the products, any desorption included, in eV", "methods_and_checks": ["Plane-wave PAW DFT on slabs in the DFT code, with no zero-point terms. A learned potential proposed the structures, r²SCAN+rVV10 converged them, and any other method is a single point on those. This sort of step missed our check against measurements. Against 6 measured barriers to the desorption of H₂ from Si, Ge and diamond, and of HCl and HBr from Ge, with zero-point terms added and the lowest of our mechanisms for each, r²SCAN+rVV10 was off by 0.33 eV on average (15% of their mean size), and too high in 4. On the same structures the error was 0.34 eV (15%) in HSE06-D3(BJ), 0.43 eV (19%) in rev-vdW-DF2, 0.49 eV (21%) in RPBE. Of 8 differences over 0.3 eV between those cases, r²SCAN+rVV10 had the right sign in 8, and was off by 0.63 eV (39%) on average. Most of the references rest on desorption peaks with an assumed prefactor, and are uncertain by about 15%. The largest misses, on diamond, are each for one mechanism. RPBE has no dispersion term, so can put a state that dispersion binds, as it does a large adsorbed molecule, far too high. The methods' agreement is therefore also counted without it."], "members": [{"member": "Ge, at facing atoms of two dimer rows (Ge–Br and Ge–H)", "note": "No saddle was found.", "r²SCAN+rVV10": 1.83, "HSE06-D3(BJ)": 1.79, "rev-vdW-DF2": 1.51, "RPBE": 1.15}, {"member": "Si, at facing atoms of two dimer rows (Si–Br and Si–H)", "note": "No saddle was found. Its own record lists a doubt.", "r²SCAN+rVV10": 2.82, "HSE06-D3(BJ)": 2.72, "rev-vdW-DF2": 2.35, "RPBE": 1.99}], "agreement": {"margin": 0.03, "all methods but RPBE": {"on_each_member's_sign": {"agree": 2, "disagree": 0}, "on_each_pair's_order": {"agree": 1, "disagree": 0}}, "all methods": {"on_each_member's_sign": {"agree": 2, "disagree": 0}, "on_each_pair's_order": {"agree": 1, "disagree": 0}}, "HSE06-D3(BJ) against r²SCAN+rVV10": {"on_each_member's_sign": {"agree": 2, "disagree": 0}, "on_each_pair's_order": {"agree": 1, "disagree": 0}, "mean_difference": -0.07, "mean_absolute_difference_as_percent_of_the_mean_size": 3.0, "mean_absolute_difference_in_changes_between_members_as_percent_of_their_mean_size": 6.1}, "rev-vdW-DF2 against r²SCAN+rVV10": {"on_each_member's_sign": {"agree": 2, "disagree": 0}, "on_each_pair's_order": {"agree": 1, "disagree": 0}, "mean_difference": -0.395, "mean_absolute_difference_as_percent_of_the_mean_size": 17.0, "mean_absolute_difference_in_changes_between_members_as_percent_of_their_mean_size": 15.2}, "RPBE against r²SCAN+rVV10": {"on_each_member's_sign": {"agree": 2, "disagree": 0}, "on_each_pair's_order": {"agree": 1, "disagree": 0}, "mean_difference": -0.755, "mean_absolute_difference_as_percent_of_the_mean_size": 32.5, "mean_absolute_difference_in_changes_between_members_as_percent_of_their_mean_size": 15.2}}}, {"quantity": "the reaction energy, in eV", "methods_and_checks": ["Plane-wave PAW DFT on slabs in the DFT code, with no zero-point terms. A learned potential proposed the structures, r²SCAN+rVV10 converged them, and any other method is a single point on those. This sort of step missed our check against measurements. Against 6 measured barriers to the desorption of H₂ from Si, Ge and diamond, and of HCl and HBr from Ge, with zero-point terms added and the lowest of our mechanisms for each, r²SCAN+rVV10 was off by 0.33 eV on average (15% of their mean size), and too high in 4. On the same structures the error was 0.34 eV (15%) in HSE06-D3(BJ), 0.43 eV (19%) in rev-vdW-DF2, 0.49 eV (21%) in RPBE. Of 8 differences over 0.3 eV between those cases, r²SCAN+rVV10 had the right sign in 8, and was off by 0.63 eV (39%) on average. Most of the references rest on desorption peaks with an assumed prefactor, and are uncertain by about 15%. The largest misses, on diamond, are each for one mechanism. RPBE has no dispersion term, so can put a state that dispersion binds, as it does a large adsorbed molecule, far too high. The methods' agreement is therefore also counted without it."], "members": [{"member": "Ge, at facing atoms of two dimer rows (Ge–Br and Ge–H)", "r²SCAN+rVV10": 1.83, "HSE06-D3(BJ)": 1.79, "rev-vdW-DF2": 1.51, "RPBE": 1.15}, {"member": "Si, at facing atoms of two dimer rows (Si–Br and Si–H)", "note": "Its own record lists a doubt.", "r²SCAN+rVV10": 2.82, "HSE06-D3(BJ)": 2.72, "rev-vdW-DF2": 2.35, "RPBE": 1.99}], "agreement": {"margin": 0.03, "all methods but RPBE": {"on_each_member's_sign": {"agree": 2, "disagree": 0}, "on_each_pair's_order": {"agree": 1, "disagree": 0}}, "all methods": {"on_each_member's_sign": {"agree": 2, "disagree": 0}, "on_each_pair's_order": {"agree": 1, "disagree": 0}}, "HSE06-D3(BJ) against r²SCAN+rVV10": {"on_each_member's_sign": {"agree": 2, "disagree": 0}, "on_each_pair's_order": {"agree": 1, "disagree": 0}, "mean_difference": -0.07, "mean_absolute_difference_as_percent_of_the_mean_size": 3.0, "mean_absolute_difference_in_changes_between_members_as_percent_of_their_mean_size": 6.1}, "rev-vdW-DF2 against r²SCAN+rVV10": {"on_each_member's_sign": {"agree": 2, "disagree": 0}, "on_each_pair's_order": {"agree": 1, "disagree": 0}, "mean_difference": -0.395, "mean_absolute_difference_as_percent_of_the_mean_size": 17.0, "mean_absolute_difference_in_changes_between_members_as_percent_of_their_mean_size": 15.2}, "RPBE against r²SCAN+rVV10": {"on_each_member's_sign": {"agree": 2, "disagree": 0}, "on_each_pair's_order": {"agree": 1, "disagree": 0}, "mean_difference": -0.755, "mean_absolute_difference_as_percent_of_the_mean_size": 32.5, "mean_absolute_difference_in_changes_between_members_as_percent_of_their_mean_size": 15.2}}}]}